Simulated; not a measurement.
{"material": "amorphous Ba₀.₇Mg₀.₃O₁ on 4H-SiC", "family": "amorphous insulators on GaN and silicon carbide", "design": {"channel": "4H-SiC", "host": "Ba", "guest": "Mg", "share": 0.3, "nitrogen": 0}, "what": "one cell of amorphous Ba₀.₇Mg₀.₃O₁", "formula": "Ba35Mg15O50", "method": "Quenched from the melt with the learned potential PET-MAD, which also gave the vibrations, and relaxed with its cell in r²SCAN (our DFT code). The gap with vibrations is from one snapshot, so its difference from the gap at rest is noisy. A gap is at Γ. It passes over one filled level for every 20 anions, and up to as many empty ones that are spread over fewer than ten atoms. Our DFT code is version 0.2.0, and VASP is version 6.6.1, in our patched build r10. PET-MAD gives forces in two ways, as the gradient of its energy and by a quicker direct prediction, which needn't agree with it. This cell was quenched with the gradient, and the glasses in the method's own check against measurements with the direct forces. The optical permittivity is from r²SCAN in VASP.", "check_against_measurements": {"summary": "Barriers for holes were compared with 18 photoemission values from three groups, mostly of simple oxides on GaN. A change of insulator within one group's values was 0.63 eV off, against 1.03 eV for predicting no change, but among the metal oxides alone it was hardly better than predicting no change. Barriers for electrons failed the same check (1.6 eV off, no better than no change), and oxynitrides, the interface's own dipole and the other properties are unchecked.", "properties": {"barrier for holes": {"bar": "missed, with an error in a change of 0.63 eV, where 0.5 was allowed and predicting no change gives 1.03", "least_change_taken_as_resolved": "0.65 eV"}}, "failed": {"barrier for electrons": "an error in a change of 1.63 eV, against a bar of 0.50 and 1.60 for predicting no change"}}, "known_limit": "Against 12 measured cases on GaN and SiC, ten of this method's conduction edges were within about 0.8 eV, as often high as low. MgO's was about 3 eV too low, and that of an oxide of Al and Ti 1.5 eV too high. So a change in the barrier for electrons between insulators was no better than predicting none.", "caveats": ["By our own rule, a cell is partly crystallised if its cations' strongest Bragg peak is over half a perfect crystal's. Glassy ones have 0.15 to 0.4 of it, and some lie between.", "The hybrid's gaps of these glasses can miss those of real films by about 2 eV either way. Silica's is 9.9 eV against a measured 8.9 (Afanas'ev and Stesmans, 2000), and MgO's barriers on GaN are 2.3 eV for holes and 0.1 for electrons, against a measured 1.2 and 2.8 (Supardan and colleagues, 2019)."], "quench_ps": 14.1, "partly_crystallised": false, "density_g_cm3": 4.899, "optical_permittivity_zz": 3.537, "gap_ev": {"r2scan": 2.744, "hse06": 3.623, "dielectric_dependent_pbe0": 4.61, "dielectric_dependent_pbe0_with_vibrations": 4.417}, "cations": {"Ba": {"anions_around": 5.086, "median_bond_angstrom": 2.672}, "Mg": {"anions_around": 3.933, "median_bond_angstrom": 1.978}}, "largest_force_left_ev_angstrom": 0.019, "structure_from_learned_potential": {"lattice_angstrom": [[12.639, 0.0, 0.0], [0.0, 12.639, 0.0], [0.0, 0.0, 12.639]], "sites_fractional": [["Mg", 0.8741, 0.3969, 0.1845], ["Ba", 0.0317, 0.8377, 0.7135], ["Ba", 0.5788, 0.7401, 0.4821], ["O", 0.5768, 0.2709, 0.451], ["Ba", 0.8222, 0.623, 0.578], ["O", 0.9253, 0.4665, 0.9294], ["Mg", 0.2846, 0.4465, 0.3842], ["Ba", 0.3841, 0.233, 0.8139], ["O", 0.2481, 0.5055, 0.2443], ["Ba", 0.3676, 0.5644, 0.8262], ["Ba", 0.4064, 0.6984, 0.2335], ["O", 0.8471, 0.1144, 0.4528], ["O", 0.0016, 0.4911, 0.1639], ["O", 0.6626, 0.9466, 0.4908], ["O", 0.6886, 0.7604, 0.6628], ["Ba", 0.1232, 0.4263, 0.9182], ["O", 0.9992, 0.4911, 0.5862], ["Mg", 0.7321, 0.9016, 0.6279], ["Ba", 0.8061, 0.7286, 0.8749], ["O", 0.2033, 0.2936, 0.7992], ["Mg", 0.085, 0.1999, 0.7691], ["Ba", 0.2858, 0.7334, 0.5627], ["O", 0.8774, 0.9027, 0.5652], ["O", 0.8491, 0.9123, 0.2899], ["O", 0.5203, 0.3384, 0.198], ["O", 0.4934, 0.3942, 0.6387], ["O", 0.8174, 0.3429, 0.3116], ["Mg", 0.4734, 0.2569, 0.3221], ["O", 0.031, 0.2468, 0.634], ["Ba", 0.7969, 0.704, 0.2366], ["Ba", 0.3541, 0.8356, 0.9533], ["Ba", 0.6888, 0.1504, 0.5713], ["O", 0.3457, 0.6312, 0.0194], ["Mg", 0.4558, 0.531, 0.5658], ["O", 0.5047, 0.8614, 0.8109], ["O", 0.5666, 0.0664, 0.9562], ["Ba", 0.5287, 0.9903, 0.3384], ["O", 0.4583, 0.6573, 0.6612], ["Ba", 0.1917, 0.3912, 0.617], ["Mg", 0.8833, 0.3217, 0.9685], ["O", 0.3724, 0.168, 0.6078], ["O", 0.3142, 0.5446, 0.4996], ["O", 0.6992, 0.0146, 0.7303], ["Ba", 0.1447, 0.6396, 0.1248], ["Ba", 0.0097, 0.8282, 0.4109], ["O", 0.9169, 0.2633, 0.1086], ["Mg", 0.1806, 0.9769, 0.8586], ["Ba", 0.0948, 0.1482, 0.0136], ["Ba", 0.9716, 0.8834, 0.095], ["O", 0.176, 0.5405, 0.7613], ["Ba", 0.3677, 0.4133, 0.0997], ["Ba", 0.2606, 0.9186, 0.2995], ["O", 0.4063, 0.8188, 0.404], ["Ba", 0.9193, 0.3306, 0.4784], ["O", 0.37, 0.3267, 0.4144], ["O", 0.7531, 0.2843, 0.8941], ["Ba", 0.6338, 0.4258, 0.7962], ["Ba", 0.07, 0.5706, 0.4027], ["O", 0.886, 0.6537, 0.3968], ["O", 0.9906, 0.2528, 0.8797], ["O", 0.9366, 0.6669, 0.7449], ["O", 0.0899, 0.7097, 0.5658], ["Ba", 0.115, 0.3401, 0.2192], ["Ba", 0.9062, 0.3903, 0.7405], ["O", 0.4252, 0.8974, 0.143], ["O", 0.0598, 0.0474, 0.7883], ["Ba", 0.8409, 0.0873, 0.8555], ["Mg", 0.8054, 0.9616, 0.4326], ["Ba", 0.2474, 0.1703, 0.4415], ["Ba", 0.8146, 0.1452, 0.2546], ["Mg", 0.5919, 0.9825, 0.8326], ["Ba", 0.3879, 0.0897, 0.0839], ["Ba", 0.6437, 0.9286, 0.0847], ["Ba", 0.6275, 0.24, 0.0448], ["O", 0.8179, 0.9288, 0.9732], ["O", 0.7718, 0.4977, 0.1212], ["O", 0.62, 0.63, 0.8635], ["Mg", 0.06, 0.6011, 0.6772], ["Ba", 0.6484, 0.4554, 0.3015], ["O", 0.4852, 0.3956, 0.9267], ["O", 0.6355, 0.0864, 0.1915], ["Ba", 0.5951, 0.5602, 0.0423], ["O", 0.2389, 0.2642, 0.0718], ["O", 0.7512, 0.3634, 0.6132], ["O", 0.1474, 0.9473, 0.0097], ["O", 0.1402, 0.7638, 0.2679], ["Ba", 0.3658, 0.974, 0.6848], ["Mg", 0.9044, 0.5503, 0.0532], ["O", 0.1622, 0.9788, 0.4632], ["O", 0.5961, 0.6611, 0.2267], ["O", 0.317, 0.0521, 0.8692], ["Mg", 0.5665, 0.7292, 0.752], ["O", 0.5954, 0.5366, 0.4876], ["O", 0.9175, 0.7016, 0.0567], ["Ba", 0.0106, 0.0626, 0.5664], ["Mg", 0.623, 0.3955, 0.5406], ["Mg", 0.446, 0.2831, 0.5406], ["O", 0.3879, 0.1225, 0.2992], ["O", 0.2269, 0.8587, 0.7642], ["O", 0.1396, 0.3681, 0.4106]]}, "structure_after_r2scan": {"lattice_angstrom": [[12.538, -0.126, -0.141], [-0.126, 12.821, -0.104], [-0.141, -0.104, 12.593]], "sites_fractional": [["Mg", 0.8635, 0.4007, 0.1891], ["Ba", 0.0326, 0.8422, 0.7154], ["Ba", 0.5782, 0.7385, 0.4733], ["O", 0.5743, 0.2751, 0.4524], ["Ba", 0.812, 0.6158, 0.5839], ["O", 0.9359, 0.465, 0.938], ["Mg", 0.2803, 0.4455, 0.3826], ["Ba", 0.3952, 0.2374, 0.802], ["O", 0.2471, 0.507, 0.2427], ["Ba", 0.3733, 0.5495, 0.8225], ["Ba", 0.4016, 0.6964, 0.232], ["O", 0.8422, 0.1142, 0.4554], ["O", 0.9886, 0.5004, 0.1806], ["O", 0.6583, 0.9432, 0.4871], ["O", 0.6876, 0.7621, 0.659], ["Ba", 0.1349, 0.4201, 0.9198], ["O", 0.9966, 0.494, 0.5854], ["Mg", 0.7312, 0.9021, 0.6253], ["Ba", 0.8086, 0.7366, 0.8756], ["O", 0.2148, 0.2993, 0.7903], ["Mg", 0.0926, 0.2022, 0.7737], ["Ba", 0.2905, 0.7271, 0.5643], ["O", 0.8782, 0.9085, 0.5642], ["O", 0.8436, 0.9076, 0.2876], ["O", 0.5157, 0.3315, 0.1983], ["O", 0.4907, 0.3936, 0.642], ["O", 0.8092, 0.3441, 0.3147], ["Mg", 0.4689, 0.2523, 0.3206], ["O", 0.027, 0.246, 0.6401], ["Ba", 0.7922, 0.7002, 0.2378], ["Ba", 0.357, 0.8196, 0.9493], ["Ba", 0.6799, 0.1472, 0.5676], ["O", 0.3555, 0.6241, 0.0183], ["Mg", 0.4582, 0.5293, 0.5692], ["O", 0.513, 0.8553, 0.8189], ["O", 0.5802, 0.0655, 0.9613], ["Ba", 0.5208, 0.9859, 0.3305], ["O", 0.4568, 0.6528, 0.666], ["Ba", 0.1885, 0.3962, 0.6135], ["Mg", 0.8907, 0.3225, 0.9717], ["O", 0.3835, 0.1606, 0.6014], ["O", 0.3153, 0.5416, 0.5002], ["O", 0.6957, 0.0152, 0.7276], ["Ba", 0.1374, 0.6311, 0.1229], ["Ba", 0.0056, 0.8261, 0.4109], ["O", 0.9143, 0.2699, 0.1149], ["Mg", 0.1974, 0.9864, 0.8621], ["Ba", 0.083, 0.1406, 0.0242], ["Ba", 0.9792, 0.8792, 0.1022], ["O", 0.1761, 0.541, 0.7597], ["Ba", 0.366, 0.4062, 0.1004], ["Ba", 0.2516, 0.9207, 0.2755], ["O", 0.3968, 0.8189, 0.4016], ["Ba", 0.915, 0.3286, 0.4816], ["O", 0.3649, 0.3261, 0.4094], ["O", 0.7599, 0.281, 0.8951], ["Ba", 0.6451, 0.4223, 0.8055], ["Ba", 0.0562, 0.5677, 0.4023], ["O", 0.8734, 0.6523, 0.4031], ["O", 0.0016, 0.2558, 0.8864], ["O", 0.9392, 0.6712, 0.7478], ["O", 0.0921, 0.7138, 0.5671], ["Ba", 0.1042, 0.3445, 0.216], ["Ba", 0.9155, 0.3923, 0.744], ["O", 0.4329, 0.8926, 0.1387], ["O", 0.0698, 0.0521, 0.7995], ["Ba", 0.8428, 0.0917, 0.8524], ["Mg", 0.8012, 0.9615, 0.4299], ["Ba", 0.2449, 0.1675, 0.4367], ["Ba", 0.8222, 0.1456, 0.2577], ["Mg", 0.5986, 0.9795, 0.8381], ["Ba", 0.3866, 0.0775, 0.0664], ["Ba", 0.6551, 0.9335, 0.0892], ["Ba", 0.6339, 0.2413, 0.0528], ["O", 0.8291, 0.9349, 0.973], ["O", 0.7617, 0.495, 0.1186], ["O", 0.6281, 0.6274, 0.8616], ["Mg", 0.0603, 0.6059, 0.6777], ["Ba", 0.6408, 0.4551, 0.306], ["O", 0.4899, 0.3971, 0.9307], ["O", 0.6421, 0.0889, 0.1989], ["Ba", 0.5853, 0.5668, 0.0407], ["O", 0.2225, 0.2703, 0.0659], ["O", 0.7521, 0.3663, 0.6222], ["O", 0.1815, 0.963, 0.0199], ["O", 0.1172, 0.7733, 0.246], ["Ba", 0.3813, 0.9696, 0.6868], ["Mg", 0.8967, 0.5502, 0.0558], ["O", 0.1306, 0.9992, 0.4146], ["O", 0.5901, 0.6574, 0.243], ["O", 0.3377, 0.057, 0.859], ["Mg", 0.5701, 0.7257, 0.752], ["O", 0.5989, 0.5354, 0.496], ["O", 0.9112, 0.7014, 0.057], ["Ba", 0.0089, 0.0662, 0.5628], ["Mg", 0.6228, 0.3953, 0.5469], ["Mg", 0.4434, 0.2847, 0.5372], ["O", 0.3818, 0.1184, 0.2966], ["O", 0.2316, 0.8656, 0.767], ["O", 0.1313, 0.3696, 0.409]]}, "run_times": ["r²SCAN and HSE06 on the channel's crystal in our DFT code (8 atoms): 8 s on 16 vCPUs (Intel Xeon).", "melt and quench of the insulator on the channel with PET-MAD, 10 runs (272 atoms): 622 to 1,940 s each on 16 vCPUs (AMD EPYC, Intel Xeon).", "r²SCAN relaxation of the stack in our DFT code, 10 runs (368 atoms): 231 to 931 s each on 16 vCPUs (AMD EPYC, Intel Xeon).", "melt, quench and vibrations of the glass with PET-MAD, on its energy's gradient, 6 runs (100 atoms): 2,851 to 3,107 s each on 4 vCPUs (AMD EPYC).", "r²SCAN relaxation of the glass in our DFT code, 6 runs (100 atoms): 219 to 589 s each on 16 vCPUs (AMD EPYC).", "levels of the glass in our DFT code, once with HSE06 and twice with dielectric-dependent PBE0, 6 runs (100 atoms): 309 to 844 s each on 16 vCPUs (AMD EPYC, Intel Xeon)."]}